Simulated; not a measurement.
{"formula": "BeCl2", "space_group": "Ibam", "property": "relaxed structure and ground state", "method": {"name": "r²SCAN", "program": "VASP 6.6.1", "in_general": "The crystal is relaxed with density functional theory in VASP, a plane-wave PAW code, using r²SCAN, a meta-GGA functional, with spin. DFT starts from a learned potential's guess (PET-MAD or PET-OMat) where that lies near the starting structure, and from the starting structure too where the guess goes far. A few collinear magnetic orders are tried wherever a moment survives, and the relaxation keeps the starting symmetry unless such an order lowers it. All this is at 0 K, for perfectly ordered crystals, without zero-point energy, spin–orbit coupling, a Hubbard U or long-range dispersion forces. VASP gives the energies, forces and stresses, and our own optimiser moves the atoms and the cell, with the stress corrected for the finite cutoff."}, "values": {"volume_Å3_per_atom": 23.71, "density_g_per_cm3": 1.87, "formation_energy_eV_per_atom": -1.635, "cohesive_energy_eV_per_atom": 3.75, "band_gap_eV": 7.2, "least_direct_gap_eV": 7.49, "magnetic_order": "none"}, "structure": {"cell": {"a": 5.402, "b": 10.058, "c": 5.237}, "sites": [["Be", "4a", 0, 0, 0.25], ["Cl", "8j", 0.2031, 0.1093, 0]], "relaxed_in": "r²SCAN", "starting_structure": "a measured one from the Crystallography Open Database", "before_relaxation": {"space_group": "Ibam", "cell": {"a": 5.285, "b": 9.807, "c": 5.227}, "sites": [["Be", "4a", 0, 0, 0.25], ["Cl", "8j", 0.207, 0.1117, 0]]}}, "measured": ["Measured at an unlisted temperature: a = 5.285 Å, b = 9.807 Å and c = 5.227 Å (Zhurnal Neorganicheskoi Khimii 45, 1619, 2000; COD 1526848). The relaxed volume is 5.0% larger. In the measured cell, the relaxed fractional coordinates put every atom within 0.04 Å of its measured place."], "notes_on_the_results": {"notes": ["Relaxed BeCl₂: space group Ibam, 6 atoms in the primitive cell, 23.71 Å³ per atom, 1.87 g/cm³", "Neighbours: Be has 4 Cl at 2.03 Å [BeCl₄ tetrahedron, angles 100 to 115°]. Cl has 2 Be at 2.03 Å (80° apart). The shortest Be–Be distance is 2.62 Å.", "The strongest bonds, judged by their lengths, form chains, and the shortest contact between those is Cl–Cl at 3.89 Å.", "Formation energy: −1.635 eV per atom, from hcp Be (space group P6_3/mmc) and Cl₂ molecules.", "Cohesive energy: 3.75 eV per atom, from free atoms. The elements' own are Be 3.80, Cl 1.28. These all leave out spin–orbit coupling, which usually lowers a free atom's energy more than a bound one's, and so would probably lower the crystal's cohesive energy by up to about 0.02 eV per atom.", "Magnetism: no moments survive from a start with parallel spins.", "Band gap (r²SCAN): 7.20 eV, indirect, from a point near k = (0.53, 0, 0) to Γ. The least direct gap is 7.49 eV, at Γ. Here k is in the reciprocal axes of the conventional cell."]}, "run_times": {"this_calculation": ["VASP, r²SCAN single point (6 atoms, 32 k-points, spin-polarised, light settings): 32 s on 4 vCPUs (AMD EPYC).", "The learned potential PET-OMat, finite-difference Hessian to precondition DFT's relaxation, 2 runs (6 atoms): 9 to 12 s each on 4 vCPUs (Intel Xeon).", "VASP, r²SCAN relaxation, 2 runs (6 atoms): 98 s (32 k-points, 4 steps) and 2.1 min (128 k-points, 3 steps) on 4 vCPUs (AMD EPYC).", "VASP, r²SCAN single point with band energies (6 atoms, 72 k-points, bands at 106 k-points): 1.9 min on 4 vCPUs (AMD EPYC).", "Together these used 26 vCPU-minutes."]}}